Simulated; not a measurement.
{"formula": "Li2BaGeTe3S", "space_group": "Cm", "property": "refractive index and optical absorption", "method": {"name": "r²SCAN+rVV10 by independent particles, moved to HSE06's gap, without excitons, local fields, phonons or spin–orbit coupling", "program": "dft", "known_error": "In our tests on 54 crystals with direct gaps over 1.2 eV, it missed the refractive index measured below the gap by 3% on average, while Abbe numbers were about a quarter too high, and absorption near the edge was often only half the measured."}, "notes": ["If p, d or f levels of Te form a band edge, spin–orbit coupling mixes them, which can brighten a weak or forbidden transition, though not one that parity forbids, and can shrink the spread between polarisations.", "The onsets share the error of HSE06's gap. In our tests on 150 semiconductors to which it gave 1 to 4 eV, HSE06 missed the measured gap by 0.3 eV on average, and was up to about 1 eV too narrow in ionic ones.", "Coordinates of k are in the reciprocal axes of the conventional cell.", "The remaining notes are on the crystal's structure and ground state.", "Without spin–orbit coupling, a narrow gap in r²SCAN+rVV10 of a compound of Sb, Te, Hg or Tl can be too wide as well as too narrow."], "caution": "Some of these results are doubtful; see the notes after them.", "values": {"refractive_index_at_long_wavelengths": 2.51, "electronic_permittivity": 6.32, "refractive_index_at_589_nm": 2.79, "refractive_index_at_589_nm_by_polarisation": {"along c": 2.67, "perpendicular to the bc plane": 2.77, "along b": 2.92}, "birefringence_at_long_wavelengths": 0.135, "birefringence_at_589_nm": 0.243, "abbe_number": null, "onset_of_direct_absorption_at_1_per_μm_eV": 2.24, "onset_above_band_gap_eV": 1.04, "onset_of_direct_absorption_at_10_per_μm_eV": 2.95, "direct_absorption_at_589_nm_per_μm": 0.68, "efficiency_of_an_ideal_solar_cell_0.5_μm_thick_by_direct_absorption_percent": 11.7}, "structure": {"cell": {"a": 8.782, "b": 10.533, "c": 6.623, "beta": 129.85}, "sites": [["Li", "4b", 0, 0.2271, 0], ["Ba", "2a", 0.4637, 0, 0.489], ["Ge", "2a", 0.9893, 0, 0.5467], ["Te", "2a", 0.6231, 0, 0.1242], ["Te", "4b", 0.1442, 0.2003, 0.5183], ["S", "2a", 0.0156, 0, 0.9044]], "relaxed_in": "r²SCAN+rVV10", "starting_structure": "a calculated one from the Open Quantum Materials Database"}, "ground_state": {"method": "r²SCAN+rVV10", "program": "dft", "energy_above_hull_meV_per_atom": 38, "magnetic_order": "none"}, "notes_on_the_results": {"notes": ["Every transition is moved up by 0.45 eV, which makes the least direct gap 1.21 eV, as in HSE06. That is also its band gap.", "The transition across r²SCAN+rVV10's least direct gap, at the zone-boundary point k = (1, 0, −0.5), is weak: its Kane energy 2|p|²/m is 0.02 eV, as a mean over polarisations. The first transition at that point whose mean Kane energy is 1 eV or more lies 2.69 eV higher.", "Direct absorption that is under 1 per μm, but can still matter in a thick piece, begins at the least direct gap of 1.21 eV.", "Some polarisation reaches 1 per μm at 2.08 eV, and at 2.47 eV all of them do, a spread of 0.39 eV. The first polarisation lies along b and the last at 15° from c, 90° apart.", "Up to 8 eV, the mean ε₂, smoothed by 0.1 eV, has a peak of 11 at 5.5 eV.", "Light of 589 nm lies above the direct gap, so the index there is the real part of a complex one, which we haven't tested and which can change fast with the wavelength. The mean index rises by 0.2794 from 656 to 486 nm, for an Abbe number of 6.4, which doesn't count, since the crystal absorbs at or near those wavelengths.", "Sunlight (AM1.5G) offers 39.7 mA/cm² above the band gap of 1.21 eV, of which a film 500 nm thick on a mirror, with no reflection at its front, absorbs 14.4. With only the radiative loss of a perfect absorber with that gap, a film's efficiency would be 11.7%."]}, "run_times": {"this_property": ["HSE06 single point with band energies (8 atoms, 60 k-points, bands at 2 k-points): 31 s on 16 vCPUs (Intel Xeon).", "r²SCAN+rVV10 single point with independent-particle optics (8 atoms, 150 k-points, 89 bands, k·p interpolation between the k-points): 2.3 min on 4 vCPUs (Intel Xeon).", "r²SCAN+rVV10 single point with independent-particle optics (8 atoms, 150 k-points, 1 k-point for the optics, 19 empty bands): 89 s on 4 vCPUs (Intel Xeon).", "Together these used 23 vCPU-minutes."]}}